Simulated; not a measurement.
{"formula": "C12H16Cu2N8", "space_group": "Fdd2", "property": "refractive index and optical absorption", "method": {"name": "r²SCAN+rVV10 by independent particles, moved to HSE06's gap, without excitons, local fields, phonons or spin–orbit coupling", "program": "dft", "known_error": "In our tests on 54 crystals with direct gaps over 1.2 eV, it missed the refractive index measured below the gap by 3% on average, while Abbe numbers were about a quarter too high, and absorption near the edge was often only half the measured."}, "notes": ["Local fields, which are strong in a molecule or a molecular ion, would lower the index most along its bonds, and can halve the birefringence.", "Coordinates of k are in the reciprocal axes of the conventional cell.", "The remaining notes are on the crystal's structure and ground state.", "The gap in r²SCAN+rVV10 is typically 20 to 30% too narrow, by our tests."], "caution": "The crystal's structure or ground state is in some doubt; see the notes after the results.", "values": {"refractive_index_at_long_wavelengths": 1.72, "electronic_permittivity": 2.95, "refractive_index_at_589_nm": 1.75, "refractive_index_at_589_nm_by_polarisation": {"along a": 1.8, "along b": 1.77, "along c": 1.67}, "birefringence_at_long_wavelengths": 0.125, "birefringence_at_589_nm": 0.136, "abbe_number": 31, "onset_of_direct_absorption_at_1_per_μm_eV": 4.33, "onset_above_band_gap_eV": 0.07, "onset_of_direct_absorption_at_10_per_μm_eV": 5.26, "direct_absorption_at_589_nm_per_μm": 0, "efficiency_of_an_ideal_solar_cell_0.5_μm_thick_by_direct_absorption_percent": 0.0}, "structure": {"cell": {"a": 15.59, "b": 24.764, "c": 7.588}, "sites": [["Cu", "16b", 0.0838, 0.1706, 0.012], ["C", "16b", 0.0033, 0.2553, 0.7886], ["C", "16b", 0.0149, 0.4233, 0.8045], ["C", "16b", 0.0391, 0.4814, 0.7633], ["C", "16b", 0.0626, 0.3915, 0.3266], ["C", "16b", 0.0905, 0.3858, 0.7791], ["C", "16b", 0.107, 0.2938, 0.9155], ["N", "16b", 0.0008, 0.3053, 0.7281], ["N", "16b", 0.0008, 0.3691, 0.375], ["N", "16b", 0.0678, 0.2462, 0.9036], ["N", "16b", 0.0676, 0.3296, 0.8112], ["H", "16b", 0.0075, 0.0795, 0.441], ["H", "16b", 0.0376, 0.0894, 0.218], ["H", "16b", 0.0416, 0.2756, 0.2498], ["H", "16b", 0.0707, 0.4833, 0.6345], ["H", "16b", 0.086, 0.4955, 0.8603], ["H", "16b", 0.0879, 0.0541, 0.7455], ["H", "16b", 0.1146, 0.389, 0.6444], ["H", "16b", 0.1076, 0.145, 0.6213]], "relaxed_in": "r²SCAN+rVV10", "starting_structure": "a measured one from the Crystallography Open Database"}, "ground_state": {"method": "r²SCAN+rVV10", "program": "dft", "energy_above_hull_meV_per_atom": 201, "magnetic_order": "none"}, "notes_on_the_results": {"notes": ["Every transition is moved up by 1.39 eV, which makes the least direct gap 4.33 eV, as in HSE06. The band gap in HSE06 is 4.26 eV, and without phonons nothing is absorbed between the two.", "The transition across r²SCAN+rVV10's least direct gap, at a point near k = (0.33, 1, 0.19), is weak: its Kane energy 2|p|²/m is 0.04 eV, as a mean over polarisations (0.03 along a, 0.00 along b and 0.09 along c). That is summed over the 2 transitions within about 0.03 eV of the lowest. The first transition at that point whose mean Kane energy is 1 eV or more lies 2.06 eV higher.", "The polarisations' onsets lie close together: their spread, from where one reaches 1 per μm to where all do, is 0.04 eV.", "Up to 11 eV, the mean ε₂, smoothed by 0.1 eV, has 5 peaks, of which the lowest in energy and the most prominent are 2.7 at 6.0 eV, 3.1 at 7.2 eV, 2.6 at 8.0 eV and 1.6 at 8.9 eV.", "The onsets share the error of HSE06's gap. In our tests on crystals other than halides to which it gave 4 to 6 eV, HSE06 missed 14 measured band gaps by 0.4 eV on average, nearly always too narrow, and 28 edges of absorption by as much, either way.", "The remaining notes are on the crystal's structure and ground state.", "Its volume ends 6% smaller than in the measured structure from which it began."]}, "run_times": {"this_property": ["HSE06 single point with band energies (76 atoms, 12 k-points, bands at 5 k-points): 57 s on 32 vCPUs (AMD EPYC).", "r²SCAN+rVV10 single point with independent-particle optics (76 atoms, 24 k-points, 322 bands, k·p interpolation between the k-points): 51 s on 16 vCPUs (AMD EPYC).", "r²SCAN+rVV10 single point with independent-particle optics (76 atoms, 24 k-points, 1 k-point for the optics, 105 empty bands): 57 s on 16 vCPUs (AMD EPYC).", "Together these used 59 vCPU-minutes."]}}